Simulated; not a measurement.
{"conductor": "Hf (hcp)", "boundary": "(11-24)[1-100] symmetric tilt boundary", "disorientation_deg": 77, "series": ["The resistance of grain boundaries in Hf (hcp): symmetric tilt about [1-100]", "The resistance of grain boundaries in Hf (hcp): twins by 180° about the boundary's normal", "The resistance of the (11-24)[1-100] symmetric tilt boundary in hcp conductors"], "method": "Landauer transmission at zero bias between two semi-infinite perfect crystals, from plane-wave PAW DFT in our DFT code, in r²SCAN, PBEsol, LAK (the meta-GGA of Lebeda, Aschebrock and Kümmel) and PBEsol+SOC (with spin–orbit coupling), all on one structure. The junction's potential comes from a slab of 114 atoms, with about 15 Å or more of each crystal, k-points that span 38 Å or more, a Gaussian smearing of 0.1 eV and no search for lower electronic states. Each crystal's potential comes from a bulk run of its own. The plane waves fade out smoothly around 330 eV in r²SCAN, 300 eV in PBEsol, 570 eV in LAK and 300 eV in PBEsol+SOC. The conductance per area, G, is averaged over the electrons' energies at 300 K, with the atoms at rest, and is summed over 388 inequivalent k-points in r²SCAN, which the program refined. With G₁ and G₂ the perfect crystals' ballistic conductances, the specific resistance is 1/G − (1/G₁ + 1/G₂)/2, a formula that takes the arriving electrons' directions to be randomised. 1 fΩ m² is 10⁻¹⁵ Ω m². In r²SCAN, PBEsol, LAK and PBEsol+SOC we left out the program's second self-consistent run, at 300 K and on refined k-points.", "structure_found_by": "The clean boundary is flat, ordered and at 0 K. 7,705 trials on interatomic potentials, ranked by the learned potential PET-MAD, proposed its forms. r²SCAN relaxed the best in a periodic bicrystal, whose boundaries are about 14 Å apart, and this is the lowest that ended soundly, or the simplest that ties with it. It was then set between two perfect crystals at r²SCAN's lattice, which were held at the offset of that bicrystal's grains, and r²SCAN relaxed the 27 Å between them again, in a slab with about 7 Å or more of each.", "tests": "On 15 ordered grain boundaries in 11 conductors, 25 Å of each crystal in the slab changed the resistance by at most 0.5%. Relaxing a region about 10 Å thicker around each of those boundaries changed its resistance by at most 2%. As a second code, SIESTA with TBtrans repeated 200 of our smaller ordered boundaries in PBEsol, on the same structures and by the same formula. Of those, 95 had a guest, and 183 were drawn at random. It gave no result on 2 more. Our DFT code's whole resistance differed from SIESTA's by a median 1.3%, and by at most 20%.", "lab_check": "This method missed its lab check. As a share of what measured polycrystals show for each boundary crossed, which is itself uncertain by up to twofold, the median resistance of clean coincidence boundaries was about 90% in Al, 20% in Cu and 20% in Ni. Against less certain measurements it was about 50% in Au and 80% in Mo. Aluminium's coherent twin resisted 9 times as much as in its one measurement, in each of two programs. Earlier studies by this method missed too, as real boundaries in bulk metals resisted more than the calculated ones.", "doubts": ["Some of these results are doubtful; see the notes after them."], "results": {"r²SCAN": {"specific_resistance_fOhm_m2": 3.49, "conductance_per_fOhm_m2": 0.1893, "perfect_crystal's_ballistic_conductance_per_fOhm_m2": 0.557, "percent_of_channels_reflected": 66.0, "program's_estimate_of_the_k_sum's_error_in_the_conductance_percent": 0.8}, "PBEsol": {"specific_resistance_fOhm_m2": 3.25, "conductance_per_fOhm_m2": 0.2004, "perfect_crystal's_ballistic_conductance_per_fOhm_m2": 0.574, "percent_of_channels_reflected": 65.1, "program's_estimate_of_the_k_sum's_error_in_the_conductance_percent": 0.8}, "LAK": {"specific_resistance_fOhm_m2": 3.73, "conductance_per_fOhm_m2": 0.179, "perfect_crystal's_ballistic_conductance_per_fOhm_m2": 0.54, "percent_of_channels_reflected": 66.8, "program's_estimate_of_the_k_sum's_error_in_the_conductance_percent": 0.8}, "PBEsol+SOC": {"specific_resistance_fOhm_m2": 3.36, "conductance_per_fOhm_m2": 0.1947, "perfect_crystal's_ballistic_conductance_per_fOhm_m2": 0.563, "percent_of_channels_reflected": 65.4, "program's_estimate_of_the_k_sum's_error_in_the_conductance_percent": 0.9}}, "range_across_methods_as_percent_of_their_mean": 14.1, "resistivity_that_one_such_boundary_across_a_line_every_10_nm_would_add_uOhm_cm": {"r²SCAN": 34.9, "PBEsol": 32.5, "LAK": 37.3, "PBEsol+SOC": 33.6}, "copper_calculated_likewise": {"boundary": "Σ5 (210)[001] symmetric tilt boundary", "specific_resistance_fOhm_m2": {"r²SCAN": 0.142, "PBEsol": 0.14, "LAK": 0.146}, "this_boundary's_over_that": {"r²SCAN": 25, "PBEsol": 23, "LAK": 26}}, "the_boundary": {"about": "In r²SCAN, for the clean boundary in the periodic bicrystal. A bond joins atoms within 3.84 Å. An atom is disturbed if its neighbours lie, as a root mean square, over a tenth of the shortest bond from their places in either grain. The grains are distorted even in their middles, so the bicrystal's two boundaries interact. ", "lattice_constants_A": [3.198, 3.198, 5.047], "energy_J_m2": 0.623, "excess_volume_A3_per_A2": 0.14, "repeat's_area_A2": 45.1, "the_boundary's_plane_is": "a glide plane", "disturbed_atoms_per_nm2": 48.7, "net_bonds_missing_per_nm2": 8.9, "shortest_distances_A": {"bicrystal": {"Hf–Hf": 2.99}, "bulk": {"Hf–Hf": 3.13}}}, "its_electrons": {"method": "r²SCAN", "percent_reflected_at_0.15_eV_below_the_Fermi_level_at_it_and_0.15_eV_above": [61, 66, 69]}, "structure": {"repeat_in_the_plane_A": [[5.54, 0.0, 0.0], [0.0, 8.1479, 0.0]], "lower_crystal": {"fills_the_heights_below_A": 0.563, "vectors_A": [[5.54, 0.0, 0.0], [0.0, 8.1479, 0.0], [-2.77, 1.2556, 0.9905]], "atoms_A": [["Hf", 0.462, 4.074, 7.001], ["Hf", 2.308, 5.637, 5.02]]}, "atoms_between_A": [["Hf", 0.471, 4.686, 1.063], ["Hf", 2.299, 0.612, 1.063], ["Hf", 3.229, 5.938, 2.022], ["Hf", 5.081, 1.864, 2.022], ["Hf", 0.45, 7.198, 3.055], ["Hf", 2.32, 3.124, 3.055], ["Hf", 3.259, 0.308, 4.019], ["Hf", 5.051, 4.382, 4.019], ["Hf", 0.441, 1.553, 4.977], ["Hf", 2.329, 5.627, 4.977], ["Hf", 3.222, 2.829, 6.076], ["Hf", 5.088, 6.903, 6.076], ["Hf", 0.511, 4.076, 6.937], ["Hf", 2.259, 0.002, 6.937], ["Hf", 3.153, 5.338, 7.936], ["Hf", 5.157, 1.264, 7.936], ["Hf", 2.307, 2.575, 9.172], ["Hf", 0.463, 6.649, 9.172], ["Hf", 5.035, 3.786, 9.794], ["Hf", 3.275, 7.859, 9.794], ["Hf", 2.561, 5.135, 10.934], ["Hf", 0.209, 1.061, 10.934], ["Hf", 3.307, 2.47, 12.384], ["Hf", 5.002, 6.544, 12.384], ["Hf", 2.245, 7.706, 12.602], ["Hf", 0.525, 3.632, 12.602], ["Hf", 2.77, 5.076, 14.003], ["Hf", 0.0, 1.002, 14.003], ["Hf", 3.295, 7.706, 15.403], ["Hf", 5.015, 3.632, 15.403], ["Hf", 2.233, 2.47, 15.622], ["Hf", 0.537, 6.544, 15.622], ["Hf", 5.331, 1.061, 17.071], ["Hf", 2.979, 5.135, 17.071], ["Hf", 0.505, 3.786, 18.212], ["Hf", 2.265, 7.859, 18.212], ["Hf", 5.077, 6.649, 18.833], ["Hf", 3.233, 2.575, 18.833], ["Hf", 2.387, 5.338, 20.07], ["Hf", 0.383, 1.264, 20.07], ["Hf", 5.029, 4.076, 21.068], ["Hf", 3.281, 0.002, 21.068], ["Hf", 2.318, 2.829, 21.93], ["Hf", 0.452, 6.903, 21.93], ["Hf", 5.099, 1.553, 23.028], ["Hf", 3.211, 5.627, 23.028], ["Hf", 2.281, 0.308, 23.986], ["Hf", 0.489, 4.382, 23.986], ["Hf", 5.09, 7.198, 24.951], ["Hf", 3.22, 3.124, 24.951], ["Hf", 2.311, 5.938, 25.984], ["Hf", 0.459, 1.864, 25.984], ["Hf", 5.069, 4.686, 26.942], ["Hf", 3.241, 0.612, 26.942]], "upper_crystal": {"fills_the_heights_above_A": 27.442, "vectors_A": [[-5.54, 0.0, 0.0], [0.0, -8.1479, 0.0], [2.77, -1.2556, 0.9905]], "atoms_A": [["Hf", 5.078, 4.074, 21.004], ["Hf", 3.232, 2.511, 19.023]]}}, "notes_on_the_results": {"doubts": ["Its disturbed atoms lie in separate layers, or spread over more than 9 Å, so it may include a fault beside the named boundary, and its values are those of the whole.", "A lower candidate was set aside, since its grains had distorted to their middles or its relaxation hadn't ended.", "The bicrystal in which it was searched was distorted even in its grains' middles, so thicker grains may have another form.", "Most of that bicrystal's atoms fit neither grain, so this is a wide layer, whose form may depend on the cell."]}, "run_times": ["r²SCAN relaxation between two leads, in our DFT code (82 atoms): 213 s on 32 vCPUs (AMD EPYC 9755).", "r²SCAN transmission in our DFT code (114 atoms): 76 s on one H100.", "PBEsol transmission in our DFT code (114 atoms): 89 s on one H100.", "LAK transmission in our DFT code (114 atoms): 132 s on one H100.", "PBEsol+SOC transmission in our DFT code (114 atoms): 527 s on one H100."]}